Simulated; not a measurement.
{"formula": "GdCo4B", "space_group": "P6/mmm", "property": "electric field gradients and quadrupole couplings", "method": {"name": "r²SCAN", "program": "dft", "known_error": "In our tests on 74 crystals, none a known magnet or with a U, 83 quadrupole couplings lay typically 10% from the measured ones, but small ones can be far off, and in four salts with nearly degenerate d orbitals Fe's Mössbauer splittings were mostly 1.6 to 3 times too large."}, "notes": ["The gradients are for atoms at rest. Vzz is the tensor's principal value of largest size. A coupling is the size of eQVzz/h, for the isotope's tabulated quadrupole moment Q (Stone, IAEA, INDC(NDS)-0833, 2021). A site's number counts its element's sites in the structure's order.", "Spin–orbit coupling is left out, which can move the gradients at and beside Gd. In our tests it moved some heavy elements' by next to nothing, and Bi's in Bi₂Se₃ by over half.", "The gradient at Gd1 and Gd2 is less sure than the known error says: in our tests on three metals, Gd's was 0.4 to 1.6 times the measured one.", "The remaining notes are on the crystal's structure and ground state.", "r²SCAN puts the magnetic metals Cr, Fe and Co too low in energy beside many of their compounds, so one that has been made can seem unstable, most of all where that element is among its competing phases.", "r²SCAN can give a metal moments that are too large, or that the real one lacks, and can choose the wrong order."], "caution": "Some of these results are doubtful; see the notes after them.", "structure": {"cell": {"a": 5.047, "c": 6.766}, "sites": [["Gd", "1a", 0, 0, 0], ["Gd", "1b", 0, 0, 0.5], ["Co", "2c", "1/3", "2/3", 0], ["Co", "6i", 0.5, 0, 0.286], ["B", "2d", "1/3", "2/3", 0.5]], "relaxed_in": "r²SCAN", "starting_structure": "a calculated one from the Materials Project"}, "values": {"sites": {"Gd1": {"Vzz_1e21_V_per_m2": 12.2, "asymmetry": 0.16, "isotope": "155Gd", "quadrupole_coupling_size_MHz": 374, "highest_NQR_line_MHz": 188}, "Gd2": {"Vzz_1e21_V_per_m2": 16.2, "asymmetry": 0.18, "isotope": "155Gd", "quadrupole_coupling_size_MHz": 496, "highest_NQR_line_MHz": 249}, "Co1": {"Vzz_1e21_V_per_m2": -3.09, "asymmetry": 0.93, "isotope": "59Co", "quadrupole_coupling_size_MHz": 31.4, "highest_NQR_line_MHz": 6.11}, "Co2": {"Vzz_1e21_V_per_m2": -2.5, "asymmetry": 0.43, "isotope": "59Co", "quadrupole_coupling_size_MHz": 25.3, "highest_NQR_line_MHz": 5.33}, "B": {"Vzz_1e21_V_per_m2": -0.46, "asymmetry": 0.5, "Vzz_axis": "along c", "isotope": "11B", "quadrupole_coupling_size_MHz": 0.451, "highest_NQR_line_MHz": 0.235}}}, "ground_state": {"method": "r²SCAN", "program": "dft", "energy_above_hull_meV_per_atom": 44, "magnetic_order": "ferrimagnetic"}, "notes_on_the_results": {"notes": ["By Löwdin's projections, B's p orbital along the axis of Vzz holds 1.01 electrons, and the two across it 0.91 each on average. These counts move charge from anions to cations, so they compare only between sites with like neighbours, and to about 0.03 electron. In our tests an imbalance of under 0.2 electron followed the gradient poorly.", "At Gd1, Gd2, Co1 and Co2, a coarser mesh of k-points may change the gradient by up to a quarter, or by 0.04 × 10²¹ V/m² where it is small.", "The gradients are those of the magnetic state, whose order, uneven filling of the orbitals or slight distortion can give a site a gradient or an asymmetry that the structure's symmetry forbids. Where it makes a site's atoms differ, the largest is given. Vzz runs from −2.50 to +0.98 at Co2. An NQR line leaves out the hyperfine field of that order, which would split it.", "Where the asymmetry is near 1, Vzz's sign and axis say little.", "The remaining notes are on the crystal's structure and ground state.", "In its magnetic order, a distortion strains the crystal by up to 1.3% and shifts atoms by up to 0.03 Å, which is averaged out in the structure that is given."]}, "run_times": {"this_property": ["r²SCAN single point with electric field gradients, 2 runs (12 atoms, spin-polarised): 49 s (576 k-points) and 3.5 min (1,280 k-points) on 16 vCPUs (AMD EPYC).", "r²SCAN single point (12 atoms, 576 k-points, spin-polarised): 62 s on 16 vCPUs (AMD EPYC).", "Together these used 85 vCPU-minutes."]}}